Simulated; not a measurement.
{"formula": "Y2ReO5", "space_group": "I4/m", "property": "electric field gradients and quadrupole couplings", "method": {"name": "r²SCAN", "program": "dft", "known_error": "In our tests on 74 crystals, 83 quadrupole couplings of various elements lay typically 10% from the measured ones, and within 25% four times in five, though small ones can be far off."}, "notes": ["The gradients are for atoms at rest. Vzz is the tensor's principal value of largest size. A coupling is the size of eQVzz/h, for the isotope's tabulated quadrupole moment Q (Stone, IAEA, INDC(NDS)-0833, 2021). A site's number counts its element's sites in the structure's order. The gradients are calculated with harder PAW data than usual, which can change the gradients at elements other than Re by about a tenth.", "Spin–orbit coupling is left out, which can move the gradients at and beside Re. In our tests it moved some heavy elements' by next to nothing, and Bi's in Bi₂Se₃ by over half.", "The remaining notes are on the crystal's structure and ground state.", "The gap in r²SCAN is typically 20 to 30% too narrow, by our tests.", "With spin–orbit coupling a gap in r²SCAN is usually too narrow, so it needn't be nearer the real one than the gap without."], "caution": "Some of these results are doubtful; see the notes after them.", "values": {"sites": {"Y": {"Vzz_1e21_V_per_m2": 3.52, "asymmetry": 0.65}, "Re": {"Vzz_1e21_V_per_m2": 61.5, "asymmetry": 0.0, "Vzz_axis": "along c", "isotope": "187Re", "quadrupole_coupling_size_MHz": 2885, "highest_NQR_line_MHz": 866}, "O1": {"Vzz_1e21_V_per_m2": 0.53, "asymmetry": 0.0, "isotope": "17O", "quadrupole_coupling_size_MHz": 0.331, "highest_NQR_line_MHz": 0.099}, "O2": {"Vzz_1e21_V_per_m2": 2.68, "asymmetry": 0.94, "isotope": "17O", "quadrupole_coupling_size_MHz": 1.66, "highest_NQR_line_MHz": 0.443}}}, "structure": {"cell": {"a": 8.573, "c": 5.699}, "sites": [["Y", "8h", 0.1023, 0.3218, 0], ["Re", "4e", 0, 0, 0.306], ["O", "4d", 0, 0.5, 0.25], ["O", "16i", 0.0991, 0.8051, 0.2397]], "relaxed_in": "r²SCAN", "starting_structure": "a calculated one from the Open Quantum Materials Database"}, "ground_state": {"method": "r²SCAN", "program": "dft", "energy_above_hull_meV_per_atom": 13, "magnetic_order": "none"}, "notes_on_the_results": {"notes": ["By Löwdin's projections, Re's d orbitals hold 5.07 electrons, and dxy + dx²−y² − (dxz + dyz)/2 − dz² is −0.79, with z along the axis of Vzz. These counts move charge from anions to cations, so they compare only between sites with like neighbours, and to about 0.03 electron. A positive imbalance makes Vzz more positive, but uneven p orbitals, which aren't counted, often outweigh it.", "Where the asymmetry is near 1, Vzz's sign and axis say little.", "The remaining notes are on the crystal's structure and ground state.", "Another structure of this formula, one from the Materials Project in space group P4/n, lies 9 meV per atom below the crystal."]}, "run_times": {"this_property": ["r²SCAN single point with electric field gradients (16 atoms, 180 k-points, 800 eV cutoff): 34 s on 4 vCPUs (Intel Xeon).", "r²SCAN single point (16 atoms, 180 k-points): 20 s on 4 vCPUs (Intel Xeon).", "Together these used 3.6 vCPU-minutes."]}}